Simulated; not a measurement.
{"formula": "Ca3LaSn2", "space_group": "Pmc2_1", "property": "magnetic ground state among collinear orders", "method": {"name": "r²SCAN", "program": "dft", "known_error": "On metals with no moment on V to Ni or in an f shell in our tests, it told rightly whether a magnet has a net moment or is an antiferromagnet in 4 of 7, gave moments to 7 of 18 that have no magnetic order, and made weak magnets' moments several times too large. Its competing phases and elements may have used any of our builds. Put on one zero, their energies agreed within 0.13 meV per atom in nine of ten, but about one magnetic run in fifty ended in another state."}, "notes": ["The moments are spins alone, and a site's is that within a sphere whose radius is about 0.4 of its atom's shortest bond.", "A label such as Ca1 counts that element's sites, in the structure's order.", "The values with spin–orbit coupling rest on a further run, with no atom moved and the spins started along c. All the others leave it out.", "The polarisation is averaged over about 0.1 eV.", "r²SCAN can give a metal moments that are too large, or that the real one lacks, and can choose the wrong order."], "caution": "Some of these results are doubtful; see the notes after them.", "structure": {"cell": {"a": 4.925, "b": 9.94, "c": 8.02}, "sites": [["Ca", "2a", 0, 0.0731, 0], ["Ca", "2a", 0, 0.3103, 0.3912], ["Ca", "2b", 0.5, 0.183, 0.6793], ["La", "2b", 0.5, 0.4264, 0.0801], ["Sn", "2a", 0, 0.374, 0.7916], ["Sn", "2b", 0.5, 0.1273, 0.2753]], "relaxed_in": "r²SCAN", "starting_structure": "a calculated one from the Alexandria database"}, "values": {"magnetic_order": "ferromagnetic", "kind_of_order_is_decided_in_this_method": true, "net_moment_μB_per_formula_unit": 0.98, "magnetisation_T": 0.058, "site_moments_μB": {"Ca1": 0.06, "Ca2": 0.07, "Ca3": 0.05, "La": 0.22, "Sn1": -0.05, "Sn2": -0.04}, "spin_polarisation_at_fermi_level_percent": 90, "with_spin_orbit": {"sizes_of_spin_moments_μB": {"La": 0.21}, "net_spin_moment_μB_per_formula_unit": 0.95}, "without_it_on_the_same_k_points": {"sizes_of_spin_moments_μB": {"La": 0.21}, "net_spin_moment_μB_per_formula_unit": 0.95}, "list_of_orders": [{"order": "parallel spins", "energy_meV_per_magnetic_atom": 0}, {"order": "spins opposed in none of the La–La pairs at 4.92 Å, none at 6.52 Å and all at 9.38 Å", "energy_meV_per_magnetic_atom": 24}, {"order": "spins opposed in all of the La–La pairs at 4.92 Å, all at 6.52 Å and none at 9.38 Å", "energy_meV_per_magnetic_atom": 37}, {"order": "spins opposed in all of the La–La pairs at 4.92 Å, all at 6.52 Å and all at 9.38 Å", "energy_meV_per_magnetic_atom": 39}]}, "ground_state": {"method": "r²SCAN", "program": "dft", "energy_above_hull_meV_per_atom": 27}, "notes_on_the_results": {"notes": ["By their coarse meshes of k-points, the list's energies can be several meV off.", "The crystal's relaxation moved far from the starting structure.", "This is the lowest state found from 16 collinear starts. The list's distances and energies, per La, are from rougher runs with fewer k-points, on the structure relaxed from parallel spins. With the full k-points, and relaxed only where that promised a gain, the best other state lies 24 meV per La higher. Most of the moment lies outside the spheres of the atoms that count as magnetic, so these energies aren't couplings between those atoms' spins. The list leaves out further states, from +48 up.", "It isn't a half-metal: the minority spin has a gap of 0.35 eV, but the Fermi level lies 0.17 eV above it."]}}